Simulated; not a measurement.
{"formula": "Hf5Ge3P", "space_group": "P6_3/mcm", "property": "relaxed structure and formation energy", "method": {"name": "r²SCAN", "program": "dft", "known_error": "On alloys and other crystals with few anions or none in our tests, it missed measured formation enthalpies by 0.05 eV per atom and volumes by 1.5% on average. Its competing phases and elements may have used any of our builds. Put on one zero, their energies agreed within 0.13 meV per atom in nine of ten, but about one magnetic run in fifty ended in another state."}, "notes": ["The values with spin–orbit coupling rest on a further run, with no atom moved. All the others leave it out.", "The hull is built from a list of measured and predicted phases of these elements, in the same method. Most of those were relaxed by a learned potential and then loosely by DFT, which in a few left the potential's cell as it was.", "In our tests the cohesive energies of 22 transition metals missed by 0.4 eV per atom on average, and a compound carries its elements' errors in proportion.", "The states at the Fermi level are averaged over about 0.1 eV.", "A label such as Hf1 counts that element's sites, in the structure's order.", "The formation energy is relative to hcp Hf, diamond Ge and black P (measured enthalpies usually start from red P or else from white P, which lies higher).", "Our list of phases has no other structure of this formula, so none was compared."], "values": {"formation_energy_eV_per_atom": -0.908, "energy_above_hull_meV_per_atom": 3, "cohesive_energy_eV_per_atom": 6.11, "band_gap_eV": 0.0, "states_at_fermi_level_per_eV_per_atom": 0.34, "unenhanced_sommerfeld_coefficient_mJ_per_K2_per_mol_of_atoms": 0.8, "density_g_per_cm3": 11.69, "volume_Å3_per_atom": 18.01, "magnetic_order": "none", "formation_energy_with_spin_orbit_eV_per_atom": -0.909, "band_gap_with_spin_orbit_eV": 0.0, "states_at_fermi_level_with_spin_orbit_per_eV_per_atom": 0.36, "dimensions_of_bonding": 3, "is_polar": false, "nearest_neighbours_Å": {"Hf–P": 2.56, "Hf–Ge": 2.76, "Hf–Hf": 2.85}, "neighbours": {"Hf1": "8 Hf (2 at 2.85 and 6 at 3.35 Å) and 6 Ge at 2.86 Å", "Hf2": "2 P at 2.56 Å, 5 Ge (1 at 2.76, 2 at 2.84 and 2 at 3.05 Å) and 10 Hf (4 at 3.35, 4 at 3.55 and 2 at 3.68 Å)", "Ge": "9 Hf at 2.76 to 3.05 Å", "P": "6 Hf at 2.56 Å and 2 P at 2.85 Å"}, "shortest_distances_of_other_pairs_Å": {"Ge–Ge": 3.3}, "lowest_mixture_of_other_formulas": [{"formula": "Hf5Ge4", "space_group": "Pnma", "share_of_atoms": 0.5, "formation_energy_eV_per_atom": -0.763, "structure_is_from": "the Materials Project"}, {"formula": "Hf3Ge2", "space_group": "P4/mbm", "share_of_atoms": 0.278, "formation_energy_eV_per_atom": -0.759, "structure_is_from": "the Materials Project"}, {"formula": "HfP", "space_group": "P6_3/mmc", "share_of_atoms": 0.222, "formation_energy_eV_per_atom": -1.437, "structure_is_from": "the Materials Project"}], "energy_above_that_mixture_meV_per_atom": 3}, "structure": {"cell": {"a": 8.109, "c": 5.693}, "sites": [["Hf", "4d", "1/3", "2/3", 0], ["Hf", "6g", 0.2622, 0, 0.25], ["Ge", "6g", 0.6027, 0, 0.25], ["P", "2b", 0, 0, 0]], "relaxed_in": "r²SCAN", "before_relaxation": {"source": "a guess, made by putting other elements into a known structure and scaling its cell", "space_group": "P6_3/mcm", "cell": {"a": 8.074, "c": 5.722}, "sites": [["Hf", "4d", "1/3", "2/3", 0], ["Hf", "6g", 0.2348, 0, 0.25], ["Ge", "6g", 0.595, 0, 0.25], ["P", "2b", 0, 0, 0]]}}, "notes_on_the_results": {"notes": ["DFT reaches this structure both by itself and after a learned potential has taken the relaxation's first steps. No distortion of lower symmetry was looked for, except any that an order of spins or orbitals brings, so the crystal may be unstable against one.", "No lower state came from starting with parallel or opposed spins."]}, "run_times": {"relaxation_and_ground_state": ["The learned potential PET-MAD, first guess at the structure, which DFT may not use (18 atoms): 11 s on 4 vCPUs (AMD EPYC).", "r²SCAN single point, 10 runs (18 atoms): from 29 s (150 k-points, light settings) to 72 s (150 k-points, spin-polarised, light settings) on 4 vCPUs (Intel Xeon), summing to 8.0 min.", "r²SCAN single point, 3 runs (spin-polarised, light settings): from 17 s (18 atoms, 150 k-points) to 72 s (36 atoms, 75 k-points) on 16 vCPUs (Intel Xeon), summing to 2.7 min.", "r²SCAN relaxation, 3 runs (18 atoms): from 13 s (80 k-points, 4 steps) to 24 s (324 k-points, 6 steps) on 16 vCPUs (Intel Xeon), summing to 55 s.", "r²SCAN single point with band energies (18 atoms, 175 k-points, bands at 78 k-points): 18 s on 16 vCPUs (Intel Xeon).", "r²SCAN single point with density of states (18 atoms, 80 k-points, 640-point k-mesh for the density of states): 13 s on 16 vCPUs (Intel Xeon).", "r²SCAN+SOC single point with density of states (18 atoms, 80 k-points, 640-point k-mesh for the density of states): 50 s on 16 vCPUs (Intel Xeon).", "Together these used 1.9 vCPU-hours."]}}